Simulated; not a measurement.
{"formula": "Li2LaAlO4", "space_group": "I-42m", "property": "Bader charges", "method": {"name": "r²SCAN, with Bader's analysis of the density", "program": "our DFT code", "known_error": "In our tests on over 100 crystals, our DFT code's and VASP's mean charges of an element differed by 0.01 e in the median, and by about 0.3 e at most, in perchlorates, where our DFT code's match a calculation with all the electrons."}, "notes": ["A Bader charge is not an oxidation state: in a salt it's usually smaller, and in an alloy it also counts how the atoms share the space.", "Our own script averages the atoms' charges, and gives any maximum of the density on a bond between two like atoms of a non-metal or metalloid to those atoms.", "The remaining notes are on the crystal's structure and ground state.", "The gap in r²SCAN is typically 20 to 30% too narrow, by our tests."], "structure": {"cell": {"a": 5.196, "c": 6.659}, "sites": [["Li", "4d", 0, 0.5, 0.25], ["La", "2a", 0, 0, 0], ["Al", "2b", 0, 0, 0.5], ["O", "8i", 0.1988, 0.1988, 0.3491]], "relaxed_in": "r²SCAN", "starting_structure": "a calculated one from the Alexandria database"}, "values": {"mean_charges_e": {"Li": 0.89, "La": 2.13, "Al": 2.54, "O": -1.61}, "mean_basin_volumes_Å3": {"Li": 3.0, "La": 18.2, "Al": 3.5, "O": 15.5}}, "ground_state": {"method": "r²SCAN", "program": "our DFT code", "energy_above_hull_meV_per_atom": 23, "magnetic_order": "none"}, "run_times": {"this_property": ["Our DFT code, r²SCAN single point with Bader charges (8 atoms, 432 k-points): 12 s on 4 vCPUs (Intel Xeon)."]}}